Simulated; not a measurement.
{"fragment": "CH3N(C)CH2C", "formula": "C4H5N", "face": "CoAl(110)", "about": "Part of a network of reactions for the thermal atomic layer deposition of CoAl on itself. The slab was cut from the crystal at rev-vdW-DF2's lattice (a = 2.839 Å), and is 6.2 Å thick, with its lowest 50% of atoms held and Al and Co outermost. It's the face that NiAl and RhAl have lowest in rev-vdW-DF2, and its surface energy is 5% above that of CoAl's own lowest, (210), at the middle of the film's range of chemical potentials. In rev-vdW-DF2's tests of this slab with Cl, CO and an adatom, a finer k-mesh than the energies' moved an energy of adsorption by up to 0.02 eV (0.8%), a wider cell (where the site was the same) by 0.006 eV (0.3%), and more held layers by 0.04 eV (1.9%), where the percentages are of those energies' mean size. The clean slab has no moment in rev-vdW-DF2, but r²SCAN+rVV10 has a magnetic state that is 41 meV an atom lower, which isn't used.", "method": "Plane-wave PAW DFT. rev-vdW-DF2 made the structures and vibrations, from starts that learned potentials proposed, and r²SCAN+rVV10, optB88-vdW and RPBE are single points on those structures. optB88-vdW is close kin to rev-vdW-DF2, so their agreement shows little, and RPBE has no dispersion, so it binds large fragments too weakly. A star marks what is adsorbed. Each fragment is alone in its cell on a clean face, where a film that grows is crowded and rough. Energies are electronic, with no zero-point energy unless they say so. The slab is Al32Co32, with its lowest 32 atoms held, in a cell of 0.91 nm² by 22.5 Å, with a dipole correction. Its k-mesh is 2×2 shifted for structures and 3×3 shifted for energies, which are extrapolated from a Gaussian smearing of 0.2 eV. Each energy had a search for lower electronic states. rev-vdW-DF2's also tested for a magnet, and the other methods have spin only where it found one. Free molecules and solids were relaxed in rev-vdW-DF2 too, in cells and meshes of their own, and each method has one cutoff for them and the slab. Atoms count as bonded within 1.22 times the sum of their covalent radii plus 0.1 Å, and hollows of different stacking aren't told apart. Wavenumbers are with the slab held still, so by the reduced mass the stretch of a bond to one of its atoms is too low, by up to about half where that atom is much the lighter.", "search": "The learned potential PET-MAD relaxed 112 starts, which were made by docking it at random sites. It then tried 96 changes to the lowest. Another learned potential relaxed 144 more starts. DFT relaxed 2 of the proposed structures.", "known_errors": ["Against 9 binding energies of H, O and small molecules on Ru, Rh and Ir, derived from measurements, the mean absolute error was 0.33 eV (29% of the mean size) in rev-vdW-DF2, 0.49 (43%) in r²SCAN+rVV10, 0.33 (29%) in optB88-vdW and 0.29 (25%) in RPBE. In rev-vdW-DF2, all of them were too strong. RPBE's error is mostly that of NH₃ and two alkanes, which it binds too weakly or not at all. In rev-vdW-DF2, 7 differences between them of over 0.2 eV (0.61 on average) were 25% off, and 100% had the right sign. So rev-vdW-DF2 missed our pass mark (0.2 eV and 25%, with differences under 50% off and 85% right in sign). Trends between faces are barely tested. No measured case had a halogen, a precursor or a large ligand, or was on Mo or a compound.", "A random 75 early fragments were searched again, about three times as hard and from another seed. In rev-vdW-DF2 that found a state over 0.1 eV lower (3% of a mean formation energy) in 6 of them, by at most 0.8 eV. The larger ones among them had had about 50 to 65 starts on PET-MAD, where later ones have 112."], "first_starts_that_became_something_else_on_PET-MAD": {"cyclo[CCCH2N(CH3)]*": 6, "CH3N(C)CHCH*": 5, "CH3NC* + CH2C*": 4, "cyclo[C(C)CH2N(CH3)]*": 1, "others": 1}, "formation_energy_eV": {"reaction": "4 CH4(g) + NH3(g) → CH3N(C)CH2C* + 7 H2(g)", "rev-vdW-DF2": 3.82, "r²SCAN+rVV10": 4.23, "optB88-vdW": 3.94, "RPBE": 5.36, "range": "1.54 eV, 36% of their mean size (0.41 eV without RPBE)", "signs": "agree"}, "in_rev-vdW-DF2": {"bonded": "C to 2 Al and 2 Co (×2)", "bonds_to_the_slab_Å": {"C1–Co(s)": [1.82, 1.85], "C1–Al(s)": [2.4, 2.4], "C6–Co(s)": [1.83, 1.88], "C6–Al(s)": [2.44, 2.45]}, "own_bonds_Å": {"C1–C2": 1.51, "C2–N5": 1.48, "N5–C6": 1.34, "N5–C7": 1.46}, "bader_charge_e": -1.36, "bader_charges_e": {"C1": -0.86, "C2": 0.31, "N5": -1.1, "C6": -0.21, "C7": 0.33}, "work_function_eV": {"clean": 5.0, "with_it": 3.83}, "d_band_centre_of_the_bonded_atoms_when_clean_eV": -0.72, "moment_of_the_cell_μB": 0.88, "largest_move_of_a_slab_atom_Å": 0.25, "wavenumbers_cm-1": "60 118 140 170 213 267 310 393 404 518 612 688 853 879 1036 1074 1082 1149 1165 1219 1362 1383 1419 1429 1474 2875 2901 2928 2981 3043", "poses_and_their_eV_above_it_on_the_structures_mesh": [["C to 2 Al and 2 Co (×2)", 0.0], ["C to 1 Al and 2 Co (×2)", 0.88]], "structure_Å": "C1 0.00 0.00 1.14; C2 -0.34 -0.48 2.53; H3 -0.88 0.31 3.10; H4 0.57 -0.72 3.11; N5 -1.20 -1.68 2.42; C6 -1.48 -2.09 1.17; C7 -1.68 -2.34 3.62; H8 -2.30 -1.65 4.22; H9 -2.29 -3.20 3.32; H10 -0.84 -2.69 4.24; Al(s) -1.65 1.31 -0.01; Al(s) 1.79 -1.12 -0.01; Co(s) 0.79 1.11 -0.06; Co(s) -0.74 -1.05 -0.20; Al(s) 0.18 -3.42 -0.04; Al(s) -3.28 -0.97 -0.04; Co(s) -2.26 -3.20 -0.06"}, "notes_on_the_results": {"doubts": ["It has a moment, but r²SCAN+rVV10 would make the whole slab a magnet. So that method ran without spin, and its energy includes rev-vdW-DF2's change with spin, of -0.01 eV."]}, "run_times": ["a search for a fragment's poses with the learned potential PET-MAD (74 atoms): 793 s on 16 vCPUs (Intel Xeon).", "relaxations with a learned potential, and not DFT (74 atoms): 36 s on one shared H100.", "rev-vdW-DF2 relaxation of a slab, 3 runs (64 to 74 atoms): 17 to 131 s each on 16 vCPUs (AMD EPYC, Intel Xeon).", "rev-vdW-DF2 single point on a slab, with a search for lower electronic states, 4 runs (64 to 74 atoms): 11 to 389 s each on 16 vCPUs (AMD EPYC, Intel Xeon).", "r²SCAN+rVV10 single point on a slab, with a search for lower electronic states, 2 runs (64 to 74 atoms): 62 to 311 s each on 16 vCPUs (AMD EPYC, Intel Xeon).", "optB88-vdW single point on a slab, with a search for lower electronic states, 2 runs (64 to 74 atoms): 23 to 203 s each on 16 vCPUs (AMD EPYC).", "RPBE single point on a slab, with a search for lower electronic states, 2 runs (64 to 74 atoms): 15 to 556 s each on 16 vCPUs (AMD EPYC, Intel Xeon).", "rev-vdW-DF2 force constants of an adsorbate by finite differences in the DFT code, 2 runs (74 atoms): 231 to 281 s each on 16 vCPUs (AMD EPYC)."]}